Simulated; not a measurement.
{"formula": "Zr2SiAs3", "space_group": "P-4m2", "property": "electric field gradients and quadrupole couplings", "method": {"name": "r²SCAN", "program": "dft", "known_error": "In our tests on 74 crystals, 83 quadrupole couplings of various elements lay typically 10% from the measured ones, and within 25% four times in five, though small ones can be far off."}, "notes": ["The gradients are for atoms at rest. Vzz is the tensor's principal value of largest size. A coupling is the size of eQVzz/h, for the isotope's tabulated quadrupole moment Q (Stone, IAEA, INDC(NDS)-0833, 2021). A site's number counts its element's sites in the structure's order."], "caution": "Some of these results are doubtful; see the notes after them.", "structure": {"cell": {"a": 3.668, "c": 8.272}, "sites": [["Zr", "2g", 0, 0.5, 0.2645], ["Si", "1a", 0, 0, 0], ["As", "1b", 0.5, 0.5, 0], ["As", "2g", 0, 0.5, 0.6146]], "relaxed_in": "r²SCAN", "starting_structure": "a calculated one, made by putting other elements into a structure from the Materials Project or the Crystallography Open Database and relaxing it with the learned potential PET-OMat"}, "values": {"sites": {"Zr": {"Vzz_1e21_V_per_m2": -1.98, "asymmetry": 0.01, "isotope": "91Zr", "quadrupole_coupling_size_MHz": 8.43, "highest_NQR_line_MHz": 2.53}, "Si": {"Vzz_1e21_V_per_m2": -8.05, "asymmetry": 0.0}, "As1": {"Vzz_1e21_V_per_m2": -17.1, "asymmetry": 0.0, "Vzz_axis": "along c", "isotope": "75As", "quadrupole_coupling_size_MHz": 128, "highest_NQR_line_MHz": 64.2}, "As2": {"Vzz_1e21_V_per_m2": 4.38, "asymmetry": 0.12, "Vzz_axis": "along c (towards a neighbouring Zr)", "isotope": "75As", "quadrupole_coupling_size_MHz": 32.9, "highest_NQR_line_MHz": 16.5}}}, "ground_state": {"method": "r²SCAN", "program": "dft", "energy_above_hull_meV_per_atom": 33, "magnetic_order": "none"}, "notes_on_the_results": {"notes": ["By Löwdin's projections, As1's p orbital along the axis of Vzz holds 1.37 electrons, and the two across it 1.09 each on average; As2's p orbital along the axis of Vzz holds 1.20 electrons, and the two across it 1.23 each on average. These counts move charge from anions to cations, so they compare only between sites with like neighbours, and to about 0.03 electron. In our tests such counts followed large changes of a gradient, but not always those of about 10%.", "At Zr and Si, a coarser mesh of k-points may change the gradient by up to a quarter, or by 0.04 × 10²¹ V/m² where it is small."]}, "run_times": {"this_property": ["r²SCAN single point with electric field gradients (6 atoms, 3,388 k-points): 16 s on 16 vCPUs (AMD EPYC).", "r²SCAN single point with electric field gradients (6 atoms, 1,620 k-points): 25 s on 4 vCPUs (AMD EPYC).", "r²SCAN single point (6 atoms, 768 k-points): 20 s on 4 vCPUs (AMD EPYC).", "Together these used 7.3 vCPU-minutes."]}}